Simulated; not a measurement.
{"formula": "Mg7Ir2Au2", "space_group": "P-1", "property": "relaxed structure and formation energy", "method": {"name": "r²SCAN", "program": "dft", "known_error": "On alloys and other crystals with few anions or none in our tests, it missed measured formation enthalpies by 0.05 eV per atom and volumes by 1.5% on average. Its competing phases and elements may have used any of our builds. Put on one zero, their energies agreed within 0.13 meV per atom in nine of ten, but about one magnetic run in fifty ended in another state."}, "notes": ["A learned potential took the relaxation's first steps, and DFT finished it. No distortion of lower symmetry was looked for, except any that an order of spins or orbitals brings, so the crystal may be unstable against one.", "The values with spin–orbit coupling rest on a further run, with no atom moved. All the others leave it out.", "The hull is built from a list of measured and predicted phases of these elements, in the same method. Most of those were relaxed by a learned potential and then loosely by DFT, which in a few left the potential's cell as it was.", "In our tests the cohesive energies of 22 transition metals missed by 0.4 eV per atom on average, and a compound carries its elements' errors in proportion.", "The states at the Fermi level are averaged over about 0.1 eV.", "A label such as Mg1 counts that element's sites, in the structure's order.", "The formation energy is relative to hcp Mg, fcc Ir and fcc Au.", "Our list of phases has no other structure of this formula, so none was compared."], "values": {"formation_energy_eV_per_atom": -0.392, "energy_above_hull_meV_per_atom": 62, "cohesive_energy_eV_per_atom": 3.4, "band_gap_eV": 0.0, "states_at_fermi_level_per_eV_per_atom": 0.38, "unenhanced_sommerfeld_coefficient_mJ_per_K2_per_mol_of_atoms": 0.88, "density_g_per_cm3": 7.87, "volume_Å3_per_atom": 18.2, "magnetic_order": "none", "formation_energy_with_spin_orbit_eV_per_atom": -0.396, "band_gap_with_spin_orbit_eV": 0.0, "states_at_fermi_level_with_spin_orbit_per_eV_per_atom": 0.37, "dimensions_of_bonding": 3, "is_polar": false, "nearest_neighbours_Å": {"Ir–Ir": 2.5, "Mg–Ir": 2.6, "Mg–Au": 2.71}, "neighbours": {"Mg1": "2 Ir at 2.60 Å, 2 Au at 2.78 Å and 8 Mg at 2.99 to 3.35 Å [distorted icosahedron]", "Mg2": "2 Ir at 2.66 and 3.14 Å, 4 Au at 2.85 to 3.33 Å and 7 Mg at 2.94 to 3.35 Å", "Mg3": "3 Au (1 at 2.71, 1 at 2.95 and 1 at 3.27 Å), 2 Ir at 2.74 and 2.76 Å and 7 Mg at 2.87 to 3.26 Å [distorted anticuboctahedron]", "Mg4": "3 Ir (1 at 2.69, 1 at 2.75 and 1 at 2.93 Å), 2 Au at 2.73 and 2.93 Å and 7 Mg at 2.93 to 3.26 Å", "Ir": "1 Ir at 2.50 Å, 8 Mg at 2.60 to 3.14 Å and 1 Au at 2.91 Å", "Au": "10 Mg at 2.71 to 3.33 Å, 1 Ir at 2.91 Å and 1 Au at 3.14 Å"}, "lowest_mixture_of_other_formulas": [{"formula": "Mg5Au3", "space_group": "I4/mcm", "share_of_atoms": 0.485, "formation_energy_eV_per_atom": -0.542, "structure_is_from": "Alexandria"}, {"formula": "Mg3Ir", "space_group": "P6_3cm", "share_of_atoms": 0.303, "formation_energy_eV_per_atom": -0.35, "structure_is_from": "the Materials Project"}, {"formula": "MgIr", "space_group": "Cmce", "share_of_atoms": 0.212, "formation_energy_eV_per_atom": -0.401, "structure_is_from": "the Materials Project"}], "energy_above_that_mixture_meV_per_atom": 62}, "structure": {"cell": {"a": 5.255, "b": 6.282, "c": 6.804, "alpha": 92.54, "beta": 108.94, "gamma": 107.41}, "sites": [["Mg", "1a", 0, 0, 0], ["Mg", "2i", 0.1544, 0.6977, 0.3885], ["Mg", "2i", 0.417, 0.0223, 0.7816], ["Mg", "2i", 0.4822, 0.4644, 0.2072], ["Ir", "2i", 0.1371, 0.6488, 0.9222], ["Au", "2i", 0.2063, 0.1837, 0.4226]], "relaxed_in": "r²SCAN", "before_relaxation": {"source": "a calculated one from the Alexandria database", "space_group": "P-1", "cell": {"a": 5.304, "b": 6.357, "c": 6.833, "alpha": 92.79, "beta": 108.98, "gamma": 106.97}, "sites": [["Mg", "1a", 0, 0, 0], ["Mg", "2i", 0.1506, 0.6984, 0.3804], ["Mg", "2i", 0.413, 0.0196, 0.7808], ["Mg", "2i", 0.4809, 0.4625, 0.2059], ["Ir", "2i", 0.141, 0.6522, 0.9264], ["Au", "2i", 0.2074, 0.1852, 0.4238]]}}, "notes_on_the_results": {"notes": ["No lower state came from starting with parallel or opposed spins."]}, "run_times": {"relaxation_and_ground_state": ["The learned potential PET-MAD, first guess at the structure, which DFT may not use (11 atoms): 17 s on 4 vCPUs (AMD EPYC).", "r²SCAN single point (11 atoms, 60 k-points, spin-polarised): 26 s on 4 vCPUs (AMD EPYC).", "r²SCAN single point, 13 runs: from 8 s (11 atoms, 175 k-points, light settings) to 26 s (22 atoms, 96 k-points, spin-polarised, light settings) on 16 vCPUs, summing to 3.4 min.", "r²SCAN relaxation (11 atoms, 210 k-points, 7 steps): 26 s on 16 vCPUs (AMD EPYC).", "r²SCAN single point with band energies (11 atoms, 240 k-points, bands at 621 k-points): 22 s on 16 vCPUs (AMD EPYC).", "r²SCAN single point with density of states (11 atoms, 96 k-points, 768-point k-mesh for the density of states): 13 s on 16 vCPUs (AMD EPYC).", "r²SCAN+SOC single point with density of states (11 atoms, 96 k-points, 768-point k-mesh for the density of states): 67 s on 16 vCPUs (AMD EPYC).", "Together these used 91 vCPU-minutes."]}}